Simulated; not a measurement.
{"formula": "SrFeO2Br", "space_group": "C2/m", "property": "altermagnetism and spin splitting", "method": {"name": "r²SCAN+U (U = 2.5 eV on Fe)", "program": "dft", "known_error": "Its classing of a given order agreed with a second analysis for all 137 antiferromagnets in our tests, so it is as sure as the calculated order and structure."}, "notes": ["The remaining notes are on the crystal's structure and ground state.", "In our tests on oxides, the gap in r²SCAN with a U missed measured ones by 0.5 eV on average, and was about as often too wide as too narrow.", "r²SCAN+U can choose the wrong magnetic order, or give one to a crystal that really has none."], "caution": "The crystal's structure or ground state is in some doubt; see the notes after the results.", "values": {"is_altermagnet": false, "largest_spin_moment_within_a_sphere_μB": 3.82}, "structure": {"cell": {"a": 10.238, "b": 3.959, "c": 9.675, "beta": 102.49}, "sites": [["Sr", "4i", 0.1024, 0, 0.2764], ["Fe", "4i", 0.3622, 0, 0.9996], ["O", "4i", 0.183, 0, 0.0432], ["O", "4i", 0.4783, 0, 0.8573], ["Br", "4i", 0.1629, 0, 0.6241]], "relaxed_in": "r²SCAN+U (U = 2.5 eV on Fe)", "starting_structure": "a calculated one, made by putting other elements into a structure from the Materials Project or the Crystallography Open Database and relaxing it with the learned potential PET-OMat"}, "ground_state": {"method": "r²SCAN+U", "program": "dft", "energy_above_hull_meV_per_atom": 19, "magnetic_order": "antiferromagnetic"}, "notes_on_the_results": {"notes": ["In the calculated order, spins are opposed in all of the Fe–Fe pairs at 2.82 Å and in half at 3.03 Å. The real crystal's pattern can be another.", "It isn't an altermagnet, since a translation takes one spin's atoms to the other's, which makes the two spins' bands the same at every k-point. None of the orders that were searched is one.", "The remaining notes are on the crystal's structure and ground state.", "In its magnetic order, a distortion shifts atoms by up to 0.01 Å, which is averaged out in the structure that is given."]}}